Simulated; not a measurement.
{"formula": "TlMn(CO3)2", "space_group": "P-1", "property": "relaxed structure and formation energy", "method": {"name": "r²SCAN+U (U = 1.7 eV on Mn)", "program": "our DFT code", "known_error": "On oxides and halides with a U in our tests, it missed measured formation enthalpies by 0.03 eV per atom and volumes by 1% on average. Its competing phases and elements may have used any of our builds. Put on one zero, their energies agreed within 0.13 meV per atom in nine of ten, but about one magnetic run in fifty ended in another state."}, "notes": ["A learned potential took the relaxation's first steps, and DFT finished it. No distortion of lower symmetry was looked for, except any that an order of spins or orbitals brings, so the crystal may be unstable against one.", "The values with spin–orbit coupling rest on a further run, with no atom moved and the spins started along c. All the others leave it out. In our tests on six compounds, our DFT code and VASP differed by 0.01 eV per atom on average in the coupling's effect on the formation energy.", "The hull is built from a list of measured and predicted phases of these elements, in the same method. Most of those were relaxed by a learned potential and then loosely by DFT, which in a few left the potential's cell as it was.", "The energies of the metals with a U, and of O₂, F₂ and Cl₂, each have a shift that is fitted to measured formation enthalpies.", "A label such as O1 counts that element's sites, in the structure's order.", "Our list of phases has no other structure of this formula, so none was compared.", "Its gap is called direct or indirect in the zone of the magnetic cell, which is twice as large as the crystal's primitive cell and folds its bands.", "In our tests on oxides, the gap in r²SCAN with a U missed measured ones by 0.5 eV on average, and was about as often too wide as too narrow.", "r²SCAN+U can choose the wrong magnetic order, or give one to a crystal that really has none."], "caution": "Some of these results are doubtful; see the notes after them.", "values": {"formation_energy_eV_per_atom": -1.583, "energy_above_hull_meV_per_atom": 0, "band_gap_eV": 1.42, "gap_is_direct": true, "least_direct_gap_eV": 1.42, "density_g_per_cm3": 4.84, "volume_Å3_per_atom": 13.02, "magnetic_order": "antiferromagnetic", "kind_of_order_is_decided_in_this_method": true, "net_moment_μB_per_formula_unit": 0.0, "formation_energy_with_spin_orbit_eV_per_atom": -1.564, "band_gap_with_spin_orbit_eV": 1.42, "dimensions_of_bonding": 3, "is_polar": false, "nearest_neighbours_Å": {"C–O": 1.26, "Mn–O": 1.94, "Tl–O": 2.83}, "neighbours": {"Tl": "8 O (2 at 2.83, 4 at 2.85 and 2 at 3.34 Å) [4 more O at 3.62 to 3.69 Å]", "Mn": "6 O (2 at 1.94, 2 at 1.95 and 2 at 2.22 Å) [MnO₆ octahedron, uneven bonds]", "C": "3 O (1 at 1.26 and 2 at 1.30 Å)", "O1": "1 C at 1.30 Å, 1 Mn at 1.95 Å (C–O–Mn 129°) and 1 Tl at 2.85 Å", "O2": "1 C at 1.30 Å, 1 Mn at 1.94 Å (C–O–Mn 130°) and 1 Tl at 2.85 Å", "O3": "1 C at 1.26 Å, 1 Mn at 2.22 Å (C–O–Mn 128°) and 2 Tl at 2.83 and 3.34 Å"}, "shortest_distances_of_other_pairs_Å": {"Tl–C": 3.41}, "lowest_mixture_of_other_formulas": [{"formula": "MnCO3", "space_group": "R-3c", "share_of_atoms": 0.5, "formation_energy_eV_per_atom": -1.855, "structure_is_from": "the Materials Project"}, {"formula": "TlCO3", "space_group": "R-3", "share_of_atoms": 0.5, "formation_energy_eV_per_atom": -1.305, "structure_is_by_analogy": true}], "energy_above_that_mixture_meV_per_atom": -3}, "structure": {"cell": {"a": 4.693, "b": 4.89, "c": 6.915, "alpha": 91.93, "beta": 107.8, "gamma": 118.15}, "sites": [["Tl", "1a", 0, 0, 0], ["Mn", "1g", 0, 0.5, 0.5], ["C", "2i", 0.451, 0.2393, 0.6756], ["O", "2i", 0.2051, 0.2912, 0.6792], ["O", "2i", 0.2677, 0.5231, 0.3297], ["O", "2i", 0.4211, 0.9726, 0.6941]], "relaxed_in": "r²SCAN+U (U = 1.7 eV on Mn)", "before_relaxation": {"source": "a guess, made by putting other elements into another crystal's structure, and relaxing or resizing it with learned potentials", "space_group": "P-1", "cell": {"a": 4.693, "b": 4.897, "c": 6.894, "alpha": 91.42, "beta": 108.64, "gamma": 118.17}, "sites": [["Tl", "1a", 0, 0, 0], ["Mn", "1g", 0, 0.5, 0.5], ["C", "2i", 0.4535, 0.2401, 0.6762], ["O", "2i", 0.2114, 0.2974, 0.6824], ["O", "2i", 0.2626, 0.5238, 0.3291], ["O", "2i", 0.4181, 0.9702, 0.6921]]}}, "notes_on_the_results": {"notes": ["Through its 8 O, Tl shares edges with 2 Tl, 2 Mn and 2 C, and corners with 4 Mn and 4 C. Through its 6 O, Mn shares edges with 2 Tl, and corners with 4 Tl and 6 C. Through its 3 O, C shares an edge with 1 Tl, and corners with 2 Tl and 3 Mn.", "The formation energy is relative to hcp Tl, Mn's fitted energy, graphite and O₂'s fitted energy.", "The relaxed crystal is itself among the listed phases, one built by analogy with a form of LiMnC₂O₆.", "Occupations of the d shells' natural orbitals, out of 1 for each spin, with U = 1.7 eV on Mn: Mn, majority 1.00, 0.99 × 2, 0.98, 0.46 and minority 0.23, 0.13, 0.07, 0.06, 0.04.", "The electrons with a U may settle in several states, and this is the lowest that a search found in this cell."]}, "run_times": {"relaxation_and_ground_state": ["The learned potential PET-OMat, first guess at the structure, which DFT may not use (10 atoms): 9 s on 4 vCPUs (Intel Xeon).", "Our DFT code, r²SCAN+U single point, 11 runs (spin-polarised): from 12 s to 17 s (both of those: 20 atoms, 24 k-points, light settings) on 4 vCPUs (Intel Xeon), summing to 2.5 min.", "Our DFT code, r²SCAN+U single point, 7 runs (20 atoms, 30 k-points, spin-polarised, light settings): 6 to 10 s each on 16 vCPUs (Intel Xeon), summing to 57 s.", "Our DFT code, r²SCAN+U search for the lowest filling of the orbitals, 2 runs (spin-polarised, light settings): 9 s (10 atoms, 18 k-points) and 17 s (20 atoms, 12 k-points) on 4 vCPUs (Intel Xeon).", "Our DFT code, r²SCAN+U relaxation, 3 runs (spin-polarised): from 19 s (10 atoms, 320 k-points, 2 steps) to 54 s (20 atoms, 160 k-points, 5 steps) on 16 vCPUs (Intel Xeon), summing to 97 s.", "Our DFT code, r²SCAN+U single point with band energies, 4 runs (20 atoms, spin-polarised): from 14 s (24 k-points, bands at 15 k-points) to 42 s (160 k-points, bands at 141 k-points) on 16 vCPUs (Intel Xeon), summing to 1.9 min.", "Our DFT code, r²SCAN+U+SOC single point with band energies (20 atoms, 24 k-points, bands at 15 k-points): 36 s on 16 vCPUs (Intel Xeon).", "Together these used 93 vCPU-minutes."]}}